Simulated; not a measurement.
{"material": "amorphous Ta₀.₇Hf₀.₃O₂.₃₅ on monolayer MoS₂", "family": "amorphous insulators on monolayer channels", "design": {"channel": "MoS2", "host": "Ta", "guest": "Hf", "share": 0.3, "nitrogen": 0}, "what": "band alignment of amorphous Ta₀.₇Hf₀.₃O₂.₃₅ and monolayer MoS₂, as the mean of 16 stacks", "method": "A stack is periodic, with one perfect trigonal prismatic sheet of 12 formula units between the two faces of a film of the insulator. The film was melted and quenched alone by the learned potential PET-MAD, with every mass set to 25 u, and four hydrogens on each face, which extra anions balance (two H₂O in an oxide). Restraints kept it within 21 Å, the anions apart, and each hydrogen on an anion near its face. That potential, with D3's dispersion, laid the sheet on the film and set the stack's height. Then r²SCAN+rVV10 relaxed its atoms for up to about eight steps at Γ, and r²SCAN at one other k-point lined up the sheet and the film's middle by the potentials at their atoms. The insulator's edges are medians over 6 cells of the glass alone, which PET-MAD quenched and r²SCAN relaxed. They are from PBE0 with 1/ε∞ of exact exchange, in one snapshot of PET-MAD's zero-point and 300 K vibrations. The sheet is cut from the 2H crystal, as r²SCAN+rVV10 relaxes that. Its edges are the free sheet's in HSE06, each moved as spin–orbit coupling moves r²SCAN's. The code is our DFT code, but for the crystal, the spin–orbit shifts and the glass's ε∞, which are VASP's. The optical permittivity is from r²SCAN in VASP.", "check_against_measurements": {"summary": "This method failed its check, against 20 barriers for holes by photoemission on MoS₂ and WS₂ of one or more layers. A change of insulator was 1.31 eV off (root mean square), where 0.5 was allowed and predicting no change gives 1.28. The values were 1.0 eV off, and the worst, one each of TiO₂ and ZnO, 2.5 eV. Three changes of channel on silica were 0.95 eV off, against 0.57. Six conduction edges by internal photoemission were from 0.4 eV too low to 1.4 eV too high. These figures are from before hydrogen was tethered to the anions in the melt. The channel's gap, which the barrier for electrons subtracts, is unchecked, as are the density, the permittivity and the bonds.", "properties": {}}, "caveats": ["The barriers rest on the dipoles of the film's faces, which the potential and the assumed amount of hydrogen set, and the standard errors leave that out. The potential feels no long-range field, and nothing keeps a film unpolarised. So a stack's barriers are for the film's middle, between faces whose own can differ by 2 eV. An insulator that is grown on a sheet may meet it quite differently, and its screening of the sheet's gap isn't included.", "A stack has a gap if r²SCAN gives it over 0.3 eV at its one k-point. The others are averaged in, and the mean is unsound if they are the majority.", "By our own rule, a cell is partly crystallised if its cations' strongest Bragg peak is over half a perfect crystal's. Glassy ones have 0.15 to 0.4 of it, and some lie between.", "The hybrid's gaps of these glasses can miss those of real films by about 2 eV either way. Silica's is 9.9 eV against a measured 8.9 (Afanas'ev and Stesmans, 2000).", "The quick quench leaves defects in some films, such as molecules of water, or silicon with under four anions."], "percent_of_stacks_with_a_gap": 100.0, "channel_gap_ev": 2.088, "values": {"electron_barrier_ev": 1.596, "hole_barrier_ev": 2.063, "insulator_gap_ev": 5.747, "density_g_cm3": 7.261, "optical_permittivity": 3.925}, "standard_errors_of_sampling": {"electron_barrier_ev": 0.108, "hole_barrier_ev": 0.093, "insulator_gap_ev": 0.115, "density_g_cm3": 0.146, "optical_permittivity": 0.1}, "standard_deviation_between_stacks_ev": 0.312, "with_the_glass_edges_from": {"r2scan": {"electron_barrier_ev": 0.838, "hole_barrier_ev": 1.098}, "hse06": {"electron_barrier_ev": 1.221, "hole_barrier_ev": 1.776}, "dielectric_dependent_pbe0_at_rest": {"electron_barrier_ev": 1.677, "hole_barrier_ev": 2.199}}, "partly_crystallised_but_counted_with_the_rest": {"stacks": "0 of 16", "cells_of_the_glass": "0 of 6"}, "estimate_for_four_sheets": {"how": "No such stack was calculated. Four free sheets' edges are placed by the potentials at their outermost sheet's atoms, in the monolayer's line-up. They are from a 6×6 k-mesh, which can widen the gap by about 0.1 eV.", "electron_barrier_ev": 1.604, "hole_barrier_ev": 2.603, "channel_gap_ev": 1.541}, "definitions": "The barrier for holes is the channel's valence edge less the insulator's, and that for electrons is the insulator's conduction edge less the channel's. By our own rule, the glass's valence edge passes over one filled level for every 20 anions, which in oxides usually puts it 0.2 to 0.7 eV under the highest, and with nitrogen can put it further. Its conduction edge passes over up to as many empty levels that are spread over fewer than ten atoms.", "run_times": ["r²SCAN and HSE06 on the channel in our DFT code, 2 runs (3 to 12 atoms): 8 to 30 s each on 16 vCPUs (AMD EPYC, Intel Xeon).", "melt, quench and vibrations of the glass with PET-MAD, 6 runs (97 atoms): 1,628 to 2,008 s each on 4 vCPUs (AMD EPYC).", "r²SCAN relaxation of the glass in our DFT code, 6 runs (97 atoms): 129 to 604 s each on 16 vCPUs (AMD EPYC, Intel Xeon).", "levels of the glass in our DFT code, once with HSE06 and twice with dielectric-dependent PBE0, 6 runs (97 atoms): 219 to 440 s each on 16 vCPUs (AMD EPYC, Intel Xeon).", "melt and quench of the film with PET-MAD, 16 runs (126 atoms): 765 to 1,824 s each on 4 vCPUs (AMD EPYC, Intel Xeon).", "relaxation of the sheet on the film with PET-MAD and D3, 16 runs (162 atoms): 427 to 564 s each on 4 vCPUs (AMD EPYC).", "r²SCAN+rVV10 relaxation of the stack in our DFT code, 16 runs (162 atoms): 81 to 314 s each on 16 vCPUs (AMD EPYC, Intel Xeon)."]}